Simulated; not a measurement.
{"formula": "AgBrCl", "space_group": "Cm", "property": "plasma frequency and Fermi velocity", "method": {"name": "r²SCAN+rVV10", "program": "The DFT code and BoltzTraP2 26.3.1", "known_error": "In our tests on 28 metals, its plasma frequencies missed the measured ones by 13% in the median and were mostly too high, most of all in the magnets Fe and FeSn, at 1.7 and 2.6 times the measured."}, "notes": ["BoltzTraP2 interpolated the bands from 988 irreducible k-points. The sums over the Fermi surface are at 300 K, without spin–orbit coupling. The plasma frequency is Drude's, unscreened. All electrons are taken to have one mean free path λ, which isn't calculated. Correlations that make electrons heavier are left out.", "These are the figures of the magnetic order that is given, and can change much with that order.", "The remaining notes are on the crystal's structure and ground state.", "Without a U, r²SCAN+rVV10 can turn an insulating oxide or halide with moments into a metal.", "r²SCAN+rVV10 can give a metal moments that are too large, or that the real one lacks, and can choose the wrong order."], "caution": "Some of these results are doubtful; see the notes after them.", "structure": {"cell": {"a": 7.233, "b": 3.67, "c": 6.795, "beta": 121.96}, "sites": [["Ag", "2a", 0, 0, 0], ["Br", "2a", 0.512, 0, 0.2752], ["Cl", "2a", 0.502, 0, 0.7546]], "relaxed_in": "r²SCAN+rVV10", "starting_structure": "a calculated one from the Open Quantum Materials Database"}, "values": {"plasma_frequency_eV": 0.51, "rms_fermi_velocity_1e5_m_per_s": 1.21, "resistivity_times_mean_free_path_1e-16_ohm_m2": 256, "lowest_plasma_frequency_eV": 0.12, "highest_plasma_frequency_eV": 0.71, "resistivity_times_mean_free_path_along_best_axis_1e-16_ohm_m2": 137, "resistivity_times_mean_free_path_along_worst_axis_1e-16_ohm_m2": null}, "ground_state": {"method": "r²SCAN+rVV10", "program": "dft", "energy_above_hull_meV_per_atom": 31, "magnetic_order": "antiferromagnetic"}, "notes_on_the_results": {"notes": ["The plasma frequency is 0.71 eV along b, 0.50 at 4° from c and 0.12 at 4° from the normal to the bc plane, with a root mean square of 0.51. On their own k-mesh, these sums have 0.17 states per eV and atom at the Fermi level.", "The resistivity times λ is 137 × 10⁻¹⁶ Ω m² along b, 243 at 6° from c and 3100 at 6° from the normal to the bc plane, with a harmonic mean of 256. A product of over 999 isn't given as a value, since it is only rough, and the k-mesh's noise can make it far too low.", "A plasma frequency under 0.2 eV may be mostly the k-mesh's noise.", "In this method it has few carriers, whose number rests on a slight overlap of the bands, so these figures are only rough."]}, "run_times": {"this_property": ["r²SCAN+rVV10 single point with band energies, 6 runs (6 atoms, 1,500 k-points, spin-polarised): from 47 s (bands at 353 k-points) to 59 s (bands at 148 k-points) on 16 vCPUs (Intel Xeon), summing to 5.1 min.", "BoltzTraP2, band interpolation and Boltzmann transport, 3 runs (6 atoms, 4 bands): from 2 s (148 irreducible k-points) to 6 s (988 irreducible k-points) on 4 vCPUs (AMD EPYC), summing to 10 s.", "Together these used 82 vCPU-minutes."]}}